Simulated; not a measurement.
{"formula": "CePdIn", "space_group": "P-62m", "property": "a calculation that gave no result", "of": {"calculation": "a core-hole calculation", "settings": {"element": "Pd"}}, "method": {"name": "a core-hole calculation in r²SCAN, for the crystal as relaxed in r²SCAN", "program": "VASP 6.6.1"}, "notes": ["The remaining notes are on the crystal's structure and ground state.", "r²SCAN leaves the 4f electron of trivalent Ce at the Fermi level, which can make an insulator a metal. A partly filled 4f shell has several states in r²SCAN, and a calculation can end in one that is up to 0.1 eV per atom above the lowest.", "r²SCAN can give a metal moments that are too large, or that the real one lacks, and can choose the wrong order."], "caution": "The crystal's structure or ground state is in some doubt; see the notes after the results.", "structure": {"cell": {"a": 7.78, "c": 4.019}, "sites": [["Ce", "3f", 0.414, 0, 0], ["Pd", "1a", 0, 0, 0], ["Pd", "2d", "1/3", "2/3", 0.5], ["In", "3g", 0.7498, 0, 0.5]], "relaxed_in": "r²SCAN", "starting_structure": "a measured one from the Crystallography Open Database"}, "ground_state": {"method": "r²SCAN", "program": "our DFT code", "energy_above_hull_meV_per_atom": 0, "magnetic_order": "antiferromagnetic", "kind_of_order_is_decided_in_this_method": false}, "notes_on_the_results": {"notes": ["It was stopped before it finished.", "The remaining notes are on the crystal's structure and ground state.", "Learned potentials relaxed some other structures of this formula and put them higher, and DFT didn't calculate them, so one may still be lower.", "The magnetic order is undecided, since the lowest states are too close to rank with confidence."]}, "run_times": {"this_calculation": ["VASP, r²SCAN ground state with its core levels (18 atoms, 294 k-points, spin-polarised): 1.7 h on 16 vCPUs (AMD EPYC).", "VASP, r²SCAN ΔSCF core-level binding energy from a ground state and a core-hole run, unfinished (108 atoms, 18 k-points, spin-polarised): 16 h on 16 vCPUs (Intel Xeon).", "Together these used 284 vCPU-hours."]}}